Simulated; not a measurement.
{"formula": "Ba2CuMn(P2O7)2", "space_group": "P1", "property": "relaxed structure and formation energy", "method": {"name": "r²SCAN+U (U = 1.7 eV on Mn)", "program": "dft", "known_error": "On oxides and halides with a U in our tests, it missed measured formation enthalpies by 0.03 eV per atom and volumes by 1% on average. Its competing phases and elements may have used any of our builds. Put on one zero, their energies agreed within 0.13 meV per atom in nine of ten, but about one magnetic run in fifty ended in another state."}, "notes": ["A learned potential took the relaxation's first steps, and DFT finished it. No distortion of lower symmetry was looked for, except any that an order of spins or orbitals brings, so the crystal may be unstable against one.", "The hull is built from a list of measured and predicted phases of these elements, in the same method. Most of those were relaxed by a learned potential and then loosely by DFT, which in a few left the potential's cell as it was.", "The energies of the metals with a U, and of O₂, F₂ and Cl₂, each have a shift that is fitted to measured formation enthalpies.", "A label such as Ba1 counts that element's sites, in the structure's order.", "Our list of phases has no other structure of this formula, so none was compared.", "r²SCAN binds monovalent Cu in oxides too weakly against divalent Cu and the metal, by about 0.1 eV for each Cu atom in our test against measurement. So it makes Cu₂O unstable against CuO and Cu, though the real one is stable.", "Its gap is called direct or indirect in the zone of the magnetic cell, which is twice as large as the crystal's primitive cell and folds its bands.", "r²SCAN+U can choose the wrong magnetic order, or give one to a crystal that really has none."], "caution": "Some of these results are doubtful; see the notes after them.", "values": {"formation_energy_eV_per_atom": -2.664, "energy_above_hull_meV_per_atom": 5, "band_gap_eV": 0.68, "gap_is_direct": false, "least_direct_gap_eV": 0.7, "density_g_per_cm3": 4.25, "volume_Å3_per_atom": 13.17, "magnetic_order": "antiferromagnetic", "kind_of_order_is_decided_in_this_method": true, "net_moment_μB_per_formula_unit": 0.0, "dimensions_of_bonding": 3, "is_polar": true, "nearest_neighbours_Å": {"P–O": 1.48, "Cu–O": 1.95, "Mn–O": 2.06, "Ba–O": 2.68}, "neighbours": {"Ba1": "10 O at 2.68 to 3.34 Å [1 more O at 3.48 Å]", "Ba2": "10 O (9 at 2.70 to 2.93 and 1 at 3.31 Å) [1 more O at 3.56 Å]", "Cu": "5 O (4 at 1.95 to 2.06 and 1 at 2.34 Å) [CuO₅ square pyramid]", "Mn": "5 O at 2.06 to 2.17 Å [distorted MnO₅ square pyramid]", "P1, P2, P3 and P4": "4 O at 1.48 to 1.63 Å", "O1": "1 P at 1.54 Å, 1 Mn at 2.16 Å, 1 Cu at 2.34 Å and 1 Ba at 2.87 Å", "O2": "1 P at 1.53 Å, 1 Mn at 2.12 Å (P–O–Mn 124°) and 2 Ba at 2.82 and 2.93 Å", "O3": "1 P at 1.54 Å, 1 Cu at 1.98 Å (P–O–Cu 125°) and 2 Ba at 2.84 and 3.02 Å", "O4": "1 P at 1.56 Å, 1 Cu at 2.06 Å, 1 Mn at 2.17 Å and 1 Ba at 2.97 Å", "O5 and O14": "1 P at 1.48 to 1.49 Å and 2 Ba (1 at 2.68 to 2.70 and 1 at 3.31 to 3.34 Å)", "O6 and O13": "2 P at 1.61 to 1.63 Å (122 to 128° apart)", "O7 and O12": "1 P at 1.51 Å and 3 Ba at 2.75 to 2.92 Å", "O8 and O9": "1 P at 1.52 Å, 1 Mn at 2.06 to 2.10 Å (P–O–Mn 127 to 128°) and 1 Ba at 2.73 to 2.91 Å", "O10 and O11": "1 P at 1.53 to 1.54 Å, 1 Cu at 1.95 to 1.97 Å (P–O–Cu 128°) and 1 Ba at 2.83 to 2.93 Å"}, "shortest_distances_of_other_pairs_Å": {"Cu–Mn": 3.32, "Ba–P": 3.42, "Ba–Cu": 3.87, "Ba–Mn": 3.87}, "lowest_mixture_of_other_formulas": [{"formula": "BaCuP2O7", "space_group": "P-1", "share_of_atoms": 0.5, "formation_energy_eV_per_atom": -2.537, "structure_is_from": "the Materials Project"}, {"formula": "BaMnP2O7", "space_group": "P-1", "share_of_atoms": 0.5, "formation_energy_eV_per_atom": -2.8, "structure_is_from": "the Materials Project"}], "energy_above_that_mixture_meV_per_atom": 5}, "structure": {"cell": {"a": 5.322, "b": 7.369, "c": 7.601, "alpha": 102.76, "beta": 91.21, "gamma": 94.46}, "sites": [["Ba", "1a", 0, 0, 0], ["Ba", "1a", 0.4129, 0.5505, 0.8628], ["Cu", "1a", 0.0173, 0.1288, 0.5338], ["Mn", "1a", 0.4035, 0.3915, 0.3358], ["P", "1a", 0.4991, 0.9597, 0.3369], ["P", "1a", 0.5107, 0.0409, 0.7167], ["P", "1a", 0.9115, 0.5079, 0.1422], ["P", "1a", 0.927, 0.5928, 0.535], ["O", "1a", 0.1151, 0.4438, 0.5311], ["O", "1a", 0.1333, 0.3852, 0.1252], ["O", "1a", 0.2867, 0.1626, 0.7245], ["O", "1a", 0.2964, 0.1042, 0.3477], ["O", "1a", 0.4395, 0.7936, 0.1873], ["O", "1a", 0.4827, 0.894, 0.5247], ["O", "1a", 0.5008, 0.9324, 0.863], ["O", "1a", 0.6582, 0.5093, 0.5462], ["O", "1a", 0.6612, 0.3898, 0.1302], ["O", "1a", 0.7632, 0.0598, 0.3359], ["O", "1a", 0.7642, 0.1561, 0.721], ["O", "1a", 0.9219, 0.6285, 0.0049], ["O", "1a", 0.9416, 0.6474, 0.3389], ["O", "1a", 0.9991, 0.7686, 0.6731]], "relaxed_in": "r²SCAN+U (U = 1.7 eV on Mn)", "before_relaxation": {"source": "a calculated one from the Materials Project", "space_group": "P1", "cell": {"a": 5.386, "b": 7.553, "c": 7.683, "alpha": 102.96, "beta": 90.97, "gamma": 94.51}, "sites": [["Ba", "1a", 0, 0, 0], ["Ba", "1a", 0.42, 0.5529, 0.8657], ["Cu", "1a", 0.019, 0.1315, 0.5355], ["Mn", "1a", 0.4065, 0.3933, 0.3381], ["P", "1a", 0.5017, 0.9649, 0.3382], ["P", "1a", 0.5111, 0.0437, 0.717], ["P", "1a", 0.917, 0.5096, 0.1449], ["P", "1a", 0.9314, 0.5942, 0.5374], ["O", "1a", 0.1231, 0.4507, 0.5358], ["O", "1a", 0.1353, 0.3859, 0.1271], ["O", "1a", 0.2899, 0.1659, 0.7263], ["O", "1a", 0.3001, 0.1076, 0.3485], ["O", "1a", 0.445, 0.8021, 0.1876], ["O", "1a", 0.4826, 0.8993, 0.5249], ["O", "1a", 0.4989, 0.9363, 0.8624], ["O", "1a", 0.6644, 0.5091, 0.5472], ["O", "1a", 0.6645, 0.3967, 0.1325], ["O", "1a", 0.7658, 0.0631, 0.3375], ["O", "1a", 0.7657, 0.1559, 0.7229], ["O", "1a", 0.9311, 0.6291, 0.0087], ["O", "1a", 0.9483, 0.6472, 0.3414], ["O", "1a", 0.9966, 0.7685, 0.6753]]}}, "notes_on_the_results": {"notes": ["Through its 10 O, Ba1 shares a face with 1 Ba, edges with 2 Ba, 2 Cu, 1 Mn and 3 P, and corners with 2 Ba and 4 P. Through its 10 O, Ba2 shares a face with 1 Ba, edges with 2 Ba, 1 Cu, 2 Mn and 3 P, and corners with 2 Ba and 4 P. Through its 5 O, Cu shares edges with 3 Ba and 1 Mn, and corners with 5 P. Through its 5 O, Mn shares edges with 3 Ba and 1 Cu, and corners with 5 P. Through its 4 O, each P shares edges with 1 to 2 Ba, and corners with 2 Ba, 0 to 2 Cu, 0 to 2 Mn and 1 P (P–O–P 122 to 128°).", "The formation energy is relative to bcc Ba, fcc Cu, Mn's fitted energy, black P (measured enthalpies usually start from red P or else from white P, which lies higher) and O₂'s fitted energy.", "Occupations of the d shells' natural orbitals, out of 1 for each spin, with U = 1.7 eV on Mn: Mn, majority 1.00 × 3, 0.99 × 2 and minority 0.10, 0.06, 0.03 × 2, 0.02.", "The crystal has moments on Cu, which has no U, and in our tests on such compounds the gap in r²SCAN+U was typically a third of HSE06's."]}, "run_times": {"relaxation_and_ground_state": ["The learned potential PET-OMat, first guess at the structure, which DFT may not use (22 atoms): 17 s on 4 vCPUs (AMD EPYC).", "r²SCAN+U single point, 28 runs (spin-polarised): from 17 s (22 atoms, 36 k-points) to 1.8 min (44 atoms, 80 k-points) on 16 vCPUs (AMD EPYC), summing to 19 min.", "r²SCAN+U search for the lowest filling of the orbitals (22 atoms, 12 k-points, spin-polarised, light settings): 69 s on 4 vCPUs (AMD EPYC).", "r²SCAN+U relaxation, 2 runs (spin-polarised): 92 s (44 atoms, 36 k-points, 5 steps) and 97 s (22 atoms, 72 k-points, 8 steps) on 16 vCPUs (AMD EPYC).", "r²SCAN+U single point with band energies, 2 runs (44 atoms, 80 k-points, spin-polarised): 3.4 min (bands at 52 k-points) and 5.7 min (bands at 143 k-points) on 16 vCPUs (AMD EPYC).", "Together these used 8.4 vCPU-hours."]}}